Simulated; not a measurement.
{"formula": "Bi4Cu3V2O14", "space_group": "P-1", "property": "altermagnetism and spin splitting", "method": {"name": "r²SCAN+U (U = 3 eV on Cu and 1 eV on V)", "program": "dft", "known_error": "Its classing of a given order agreed with a second analysis for all 137 antiferromagnets in our tests, so it is as sure as the calculated order and structure."}, "notes": ["The values leave out spin–orbit coupling.", "The remaining notes are on the crystal's structure and ground state.", "In our tests on ten oxides and oxychlorides of divalent Cu, the gap in r²SCAN with a U missed measured ones by 0.4 eV on average, and was from 1.0 too narrow to 0.4 too wide.", "r²SCAN+U can choose the wrong magnetic order, or give one to a crystal that really has none.", "Where Cu is beyond divalent, the gap and the moments can be false: r²SCAN with a U gave both to LaCuO₃, whose films are paramagnetic metals (Wang et al., arXiv:2504.07369, 2025)."], "caution": "The crystal's structure or ground state is in some doubt; see the notes after the results.", "structure": {"cell": {"a": 5.315, "b": 8.095, "c": 7.97, "alpha": 105.33, "beta": 109.78, "gamma": 90.07}, "sites": [["Bi", "2i", 0.0922, 0.7001, 0.2032], ["Bi", "2i", 0.4096, 0.6368, 0.8439], ["Cu", "1a", 0, 0, 0], ["Cu", "2i", 0.4195, 0.0223, 0.7794], ["V", "2i", 0.1694, 0.2466, 0.4272], ["O", "2i", 0.1442, 0.8435, 0.6112], ["O", "2i", 0.1212, 0.4053, 0.318], ["O", "2i", 0.2194, 0.1435, 0.9282], ["O", "2i", 0.2461, 0.4951, -0.0014], ["O", "2i", 0.2646, 0.8309, 0.0427], ["O", "2i", 0.3269, 0.3282, 0.6652], ["O", "2i", 0.3416, 0.0917, 0.339]], "relaxed_in": "r²SCAN+U (U = 3 eV on Cu and 1 eV on V)", "starting_structure": "a calculated one from the Alexandria database"}, "values": {"is_altermagnet": false, "largest_spin_moment_within_a_sphere_μB": 0.68}, "ground_state": {"method": "r²SCAN+U", "program": "dft", "energy_above_hull_meV_per_atom": 0, "magnetic_order": "antiferromagnetic"}, "notes_on_the_results": {"notes": ["In the calculated order, spins are parallel out to 3.02 Å, and opposed in all of the Cu1–Cu2 pairs at 3.30 Å and in all of the Cu2–Cu2 pairs at 3.44 Å. An element's sites are numbered as they come in the structure. The real crystal's pattern can be another.", "It isn't an altermagnet, since a translation takes one spin's atoms to the other's, which makes the two spins' bands the same at every k-point. None of the orders that were searched is one.", "The remaining notes are on the crystal's structure and ground state.", "The crystal's relaxation moved far from the starting structure."]}}